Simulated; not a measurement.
{"material": "amorphous B₀.₆Lu₀.₄O₁.₅ on GaN", "family": "amorphous insulators on GaN and silicon carbide", "design": {"channel": "GaN", "host": "B", "guest": "Lu", "share": 0.4, "nitrogen": 0}, "what": "one cell of amorphous B₀.₆Lu₀.₄O₁.₅", "formula": "Lu19B29O72", "method": "Quenched from the melt with the learned potential PET-MAD, which also gave the vibrations, and relaxed with its cell in r²SCAN (our DFT code). The gap with vibrations is from one snapshot, so its difference from the gap at rest is noisy. A gap is at Γ. It passes over one filled level for every 20 anions, and up to as many empty ones that are spread over fewer than ten atoms. The optical permittivity is from r²SCAN in VASP.", "check_against_measurements": {"summary": "Barriers for holes were compared with 18 photoemission values from three groups, mostly of simple oxides on GaN. A change of insulator within one group's values was 0.63 eV off, against 1.03 eV for predicting no change, but among the metal oxides alone it was hardly better than predicting no change. Barriers for electrons failed the same check (1.6 eV off, no better than no change), and oxynitrides, the interface's own dipole and the other properties are unchecked.", "properties": {"barrier for holes": {"bar": "missed, with an error in a change of 0.63 eV, where 0.5 was allowed and predicting no change gives 1.03", "least_change_taken_as_resolved": "0.65 eV"}}, "failed": {"barrier for electrons": "an error in a change of 1.63 eV, against a bar of 0.50 and 1.60 for predicting no change"}}, "known_limit": "Against 12 measured cases on GaN and SiC, ten of this method's conduction edges were within about 0.8 eV, as often high as low. MgO's was about 3 eV too low, and that of an oxide of Al and Ti 1.5 eV too high. So a change in the barrier for electrons between insulators was no better than predicting none.", "caveats": ["By our own rule, a cell is partly crystallised if its cations' strongest Bragg peak is over half a perfect crystal's. Glassy ones have 0.15 to 0.4 of it, and some lie between.", "The hybrid's gaps of these glasses can miss those of real films by about 2 eV either way. Silica's is 9.9 eV against a measured 8.9 (Afanas'ev and Stesmans, 2000), and MgO's barriers on GaN are 2.3 eV for holes and 0.1 for electrons, against a measured 1.2 and 2.8 (Supardan and colleagues, 2019)."], "quench_ps": 14.1, "partly_crystallised": false, "density_g_cm3": 5.177, "optical_permittivity_zz": 2.732, "gap_ev": {"r2scan": 4.73, "hse06": 5.9, "dielectric_dependent_pbe0": 7.779, "dielectric_dependent_pbe0_with_vibrations": 7.283}, "cations": {"B": {"anions_around": 3.069, "median_bond_angstrom": 1.377}, "Lu": {"anions_around": 6.684, "median_bond_angstrom": 2.255}}, "largest_force_left_ev_angstrom": 0.152, "structure_from_learned_potential": {"lattice_angstrom": [[11.672, 0.0, 0.0], [0.0, 11.672, 0.0], [0.0, 0.0, 11.672]], "sites_fractional": [["O", 0.7497, 0.313, 0.3348], ["O", 0.202, 0.2236, 0.8775], ["O", 0.9284, 0.8743, 0.2689], ["O", 0.7029, 0.0732, 0.1163], ["B", 0.1679, 0.1435, 0.3026], ["O", 0.96, 0.2911, 0.7263], ["B", 0.7198, 0.5112, 0.0425], ["O", 0.428, 0.7857, 0.6259], ["B", 0.4223, 0.3628, 0.3472], ["O", 0.141, 0.7755, 0.3262], ["O", 0.3578, 0.4025, 0.4303], ["O", 0.0557, 0.0889, 0.6664], ["Lu", 0.7939, 0.7293, 0.9084], ["O", 0.5438, 0.2436, 0.0947], ["B", 0.01, 0.7863, 0.6041], ["O", 0.1234, 0.9745, 0.9059], ["B", 0.3274, 0.7745, 0.5621], ["B", 0.4957, 0.8602, 0.5627], ["B", 0.2648, 0.156, 0.4809], ["B", 0.4116, 0.969, 0.8165], ["Lu", 0.2841, 0.6977, 0.0721], ["O", 0.4635, 0.4382, 0.265], ["Lu", 0.5575, 0.876, 0.292], ["B", 0.0095, 0.995, 0.9468], ["O", 0.365, 0.8852, 0.2274], ["B", 0.2255, 0.4929, 0.6356], ["Lu", 0.8002, 0.9199, 0.1364], ["O", 0.8869, 0.2455, 0.4785], ["B", 0.6728, 0.6613, 0.4378], ["O", 0.2301, 0.5964, 0.6645], ["O", 0.5174, 0.9658, 0.8635], ["B", 0.5402, 0.3085, 0.8401], ["O", 0.4625, 0.8873, 0.4533], ["O", 0.8199, 0.7382, 0.7272], ["O", 0.5303, 0.0668, 0.3192], ["O", 0.8845, 0.7575, 0.072], ["Lu", 0.945, 0.7336, 0.3795], ["B", 0.7724, 0.0235, 0.3916], ["O", 0.4697, 0.3836, 0.8922], ["O", 0.4443, 0.7628, 0.0477], ["O", 0.2506, 0.3108, 0.0606], ["O", 0.7864, 0.0248, 0.5075], ["Lu", 0.8181, 0.5898, 0.6248], ["B", 0.8175, 0.2376, 0.3879], ["O", 0.7945, 0.3997, 0.6789], ["O", 0.3576, 0.0945, 0.4273], ["O", 0.2523, 0.1495, 0.5927], ["O", 0.2036, 0.3897, 0.6165], ["O", 0.2109, 0.6281, 0.9033], ["O", 0.97, 0.4547, 0.2104], ["O", 0.6088, 0.7186, 0.9401], ["B", 0.9895, 0.7271, 0.0277], ["Lu", 0.1397, 0.2462, 0.7083], ["O", 0.3938, 0.0195, 0.7147], ["O", 0.5863, 0.6957, 0.3696], ["O", 0.6037, 0.4941, 0.0509], ["O", 0.9351, 0.0208, 0.8601], ["O", 0.7678, 0.7239, 0.4766], ["O", 0.4194, 0.0243, 0.0861], ["Lu", 0.1894, 0.9744, 0.6981], ["Lu", 0.5639, 0.0874, 0.0059], ["B", 0.5821, 0.5639, 0.5952], ["Lu", 0.5787, 0.5456, 0.8678], ["O", 0.6238, 0.3676, 0.7741], ["Lu", 0.4201, 0.5739, 0.4005], ["O", 0.2489, 0.8645, 0.569], ["B", 0.2281, 0.9431, 0.9491], ["O", 0.5937, 0.9047, 0.6098], ["O", 0.7238, 0.9353, 0.3309], ["O", 0.3363, 0.5286, 0.0186], ["O", 0.6258, 0.8295, 0.1166], ["O", 0.3167, 0.7099, 0.4671], ["O", 0.188, 0.2012, 0.403], ["O", 0.7551, 0.5438, 0.933], ["Lu", 0.5846, 0.0626, 0.7131], ["O", 0.9564, 0.8635, 0.5352], ["B", 0.5595, 0.7713, 0.0342], ["B", 0.8235, 0.9802, 0.849], ["B", 0.0757, 0.4803, 0.2478], ["Lu", 0.0779, 0.6413, 0.7686], ["O", 0.7922, 0.4947, 0.1309], ["O", 0.1661, 0.411, 0.2161], ["O", 0.2073, 0.4239, 0.8938], ["B", 0.8686, 0.5214, 0.2164], ["Lu", 0.7762, 0.8661, 0.6012], ["O", 0.8543, 0.6023, 0.2952], ["B", 0.2203, 0.3147, 0.9423], ["O", 0.9809, 0.9852, 0.0567], ["B", 0.4489, 0.135, 0.3629], ["O", 0.0943, 0.5815, 0.3103], ["O", 0.7047, 0.2124, 0.6677], ["O", 0.7722, 0.0042, 0.7438], ["B", 0.2532, 0.525, 0.9358], ["Lu", 0.8851, 0.1407, 0.6224], ["O", 0.8015, 0.1224, 0.3329], ["B", 0.3552, 0.9429, 0.1261], ["O", 0.1657, 0.0259, 0.3006], ["O", 0.7729, 0.9184, 0.9315], ["Lu", 0.079, 0.9021, 0.1886], ["O", 0.2821, 0.6427, 0.2502], ["O", 0.155, 0.2032, 0.2011], ["Lu", 0.6452, 0.1991, 0.2381], ["O", 0.4644, 0.2494, 0.3353], ["B", 0.1792, 0.6658, 0.2974], ["O", 0.0732, 0.8143, 0.7003], ["O", 0.9583, 0.4993, 0.7249], ["O", 0.9845, 0.6909, 0.9163], ["B", 0.7069, 0.3206, 0.7038], ["O", 0.4736, 0.5482, 0.5735], ["B", 0.1853, 0.3091, 0.1611], ["B", 0.9111, 0.3939, 0.7151], ["O", 0.2471, 0.9158, 0.063], ["O", 0.0913, 0.7411, 0.0874], ["O", 0.994, 0.6709, 0.5746], ["Lu", 0.455, 0.396, 0.0866], ["O", 0.5456, 0.193, 0.8465], ["O", 0.3077, 0.9239, 0.8658], ["O", 0.6368, 0.5891, 0.6962], ["O", 0.6649, 0.557, 0.4999], ["Lu", 0.2816, 0.8991, 0.3905]]}, "structure_after_r2scan": {"lattice_angstrom": [[11.38, -0.25, -0.158], [-0.25, 11.717, -0.45], [-0.158, -0.45, 11.547]], "sites_fractional": [["O", 0.7709, 0.3071, 0.3576], ["O", 0.2112, 0.2074, 0.8861], ["O", 0.9439, 0.8846, 0.2724], ["O", 0.7166, 0.0752, 0.1211], ["B", 0.1694, 0.1638, 0.3254], ["O", 0.9671, 0.2918, 0.7308], ["B", 0.7237, 0.5013, 0.0189], ["O", 0.4159, 0.7649, 0.5862], ["B", 0.4381, 0.3633, 0.3551], ["O", 0.1447, 0.7891, 0.3263], ["O", 0.3772, 0.4186, 0.4344], ["O", 0.0903, 0.1026, 0.6577], ["Lu", 0.7845, 0.7314, 0.9111], ["O", 0.5398, 0.2205, 0.0971], ["B", 0.9991, 0.7741, 0.6117], ["O", 0.1169, 0.9886, 0.9009], ["B", 0.2911, 0.739, 0.5559], ["B", 0.4793, 0.8435, 0.5312], ["B", 0.2926, 0.1985, 0.5019], ["B", 0.4033, 0.9626, 0.806], ["Lu", 0.2926, 0.6945, 0.07], ["O", 0.467, 0.4186, 0.2559], ["Lu", 0.5447, 0.8715, 0.2607], ["B", 0.0072, 0.0148, 0.95], ["O", 0.3132, 0.8951, 0.2119], ["B", 0.2972, 0.5487, 0.6574], ["Lu", 0.8154, 0.928, 0.1425], ["O", 0.912, 0.229, 0.4911], ["B", 0.6221, 0.6588, 0.4422], ["O", 0.2512, 0.6554, 0.6393], ["O", 0.5143, 0.9538, 0.8444], ["B", 0.5341, 0.2844, 0.8289], ["O", 0.4451, 0.8744, 0.4233], ["O", 0.8024, 0.7375, 0.7296], ["O", 0.5326, 0.0669, 0.3275], ["O", 0.913, 0.7854, 0.0513], ["Lu", 0.9587, 0.7399, 0.3688], ["B", 0.7707, 0.0116, 0.394], ["O", 0.4536, 0.3503, 0.8805], ["O", 0.4705, 0.7438, 0.1077], ["O", 0.2528, 0.3068, 0.0781], ["O", 0.791, 0.0092, 0.5098], ["Lu", 0.8085, 0.5807, 0.6325], ["B", 0.8332, 0.2257, 0.4033], ["O", 0.7888, 0.3869, 0.6777], ["O", 0.3697, 0.1119, 0.4502], ["O", 0.3054, 0.2329, 0.6117], ["O", 0.2193, 0.4682, 0.6873], ["O", 0.221, 0.6066, 0.8975], ["O", 0.9769, 0.4593, 0.2058], ["O", 0.581, 0.7009, 0.9343], ["B", 0.0107, 0.7431, 0.9981], ["Lu", 0.167, 0.2808, 0.7218], ["O", 0.3769, 0.0086, 0.7054], ["O", 0.5714, 0.6931, 0.3448], ["O", 0.6074, 0.4721, 0.0333], ["O", 0.9268, 0.0361, 0.8629], ["O", 0.7312, 0.6842, 0.491], ["O", 0.4627, 0.9783, 0.1046], ["Lu", 0.1761, 0.9598, 0.7031], ["Lu", 0.5815, 0.0686, 0.9986], ["B", 0.5265, 0.5684, 0.6183], ["Lu", 0.5515, 0.5252, 0.8582], ["O", 0.6073, 0.3479, 0.7573], ["Lu", 0.4089, 0.5767, 0.349], ["O", 0.2303, 0.8467, 0.5577], ["B", 0.2271, 0.9782, 0.9482], ["O", 0.5809, 0.8929, 0.5834], ["O", 0.7189, 0.923, 0.3238], ["O", 0.3575, 0.5211, 0.0079], ["O", 0.6643, 0.8099, 0.1023], ["O", 0.2762, 0.6772, 0.4379], ["O", 0.2062, 0.2275, 0.4253], ["O", 0.7455, 0.5455, 0.9135], ["Lu", 0.5796, 0.0513, 0.6956], ["O", 0.9486, 0.8518, 0.5444], ["B", 0.5708, 0.7503, 0.0444], ["B", 0.8145, 0.9835, 0.8478], ["B", 0.0808, 0.493, 0.2594], ["Lu", 0.0938, 0.6228, 0.7518], ["O", 0.8081, 0.4836, 0.0988], ["O", 0.1748, 0.4241, 0.2336], ["O", 0.1971, 0.4038, 0.9103], ["B", 0.8779, 0.5258, 0.193], ["Lu", 0.7636, 0.8514, 0.5969], ["O", 0.8586, 0.619, 0.2613], ["B", 0.2193, 0.2997, 0.9584], ["O", 0.9881, 0.0098, 0.0624], ["B", 0.4615, 0.1411, 0.3797], ["O", 0.0959, 0.5932, 0.3294], ["O", 0.7058, 0.1951, 0.657], ["O", 0.7637, 0.9962, 0.7392], ["B", 0.2596, 0.508, 0.9348], ["Lu", 0.9044, 0.1277, 0.6301], ["O", 0.7997, 0.1122, 0.343], ["B", 0.3502, 0.9615, 0.1269], ["O", 0.1578, 0.0481, 0.3209], ["O", 0.7625, 0.9255, 0.9292], ["Lu", 0.0946, 0.9146, 0.1831], ["O", 0.2753, 0.6456, 0.2373], ["O", 0.1531, 0.218, 0.2244], ["Lu", 0.6527, 0.1971, 0.2462], ["O", 0.4862, 0.2546, 0.3588], ["B", 0.1986, 0.6786, 0.3318], ["O", 0.0642, 0.8048, 0.7112], ["O", 0.957, 0.4942, 0.7156], ["O", 0.9876, 0.6785, 0.8976], ["B", 0.7005, 0.3045, 0.6947], ["O", 0.4206, 0.5397, 0.6681], ["B", 0.1879, 0.3178, 0.1815], ["B", 0.9106, 0.3866, 0.7108], ["O", 0.254, 0.0026, 0.0623], ["O", 0.1219, 0.7729, 0.0496], ["O", 0.9803, 0.6599, 0.5732], ["Lu", 0.4584, 0.3699, 0.0746], ["O", 0.5569, 0.1749, 0.8451], ["O", 0.3024, 0.9281, 0.8698], ["O", 0.6222, 0.5707, 0.689], ["O", 0.5405, 0.5863, 0.5013], ["Lu", 0.2704, 0.9257, 0.4023]]}, "run_times": ["r²SCAN and HSE06 on the channel's crystal in our DFT code (4 atoms): 11 s on 16 vCPUs (Intel Xeon).", "melt, quench and vibrations of the glass with PET-MAD, 6 runs (120 atoms): 993 to 2,973 s each on 4 vCPUs (AMD EPYC, Intel Xeon).", "r²SCAN relaxation of the glass in our DFT code, 6 runs (120 atoms): 394 to 1,759 s each on 16 vCPUs (Intel Xeon).", "levels of the glass in our DFT code, once with HSE06 and twice with dielectric-dependent PBE0, 6 runs (120 atoms): 572 to 1,559 s each on 16 vCPUs (Intel Xeon).", "melt and quench of the insulator on the channel with PET-MAD, 10 runs (302 atoms): 562 to 1,862 s each on 16 vCPUs (AMD EPYC, Intel Xeon).", "r²SCAN relaxation of the stack in our DFT code, 10 runs (392 atoms): 694 to 1,158 s each on 16 vCPUs (Intel Xeon)."]}